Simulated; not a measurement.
{"formula": "Zr2Fe2Ga", "space_group": "P4/mbm", "property": "magnetic moments under pressure", "method": {"name": "r²SCAN, from cells of slightly less and more volume with the shape and atoms relaxed, at 0 K", "program": "dft", "known_error": "In our tests of r²SCAN on three strongly magnetic metals, the net moment's fall with pressure was within 12% of the measured one in two of them, but three times too small in YFe₂, and in 29 crystals whose d ln m/d ln V was 1 or more, another meta-GGA found no magnetic order in half, and typically differed by a factor of two in the rest."}, "notes": ["The remaining notes are on the crystal's structure and ground state.", "r²SCAN puts the magnetic metals Cr, Fe and Co too low in energy beside many of their compounds, so one that has been made can seem unstable, most of all where that element is among its competing phases.", "r²SCAN can give a metal moments that are too large, or that the real one lacks, and can choose the wrong order."], "structure": {"cell": {"a": 6.93, "c": 3.512}, "sites": [["Zr", "4g", 0.1816, 0.6816, 0], ["Fe", "4h", 0.3858, 0.8858, 0.5], ["Ga", "2b", 0, 0, 0.5]], "relaxed_in": "r²SCAN", "starting_structure": "a guess, made by putting other elements into a known structure and scaling its cell"}, "values": {"log_moment_slope_with_log_volume": 1.15, "hydrostatic_bulk_modulus_GPa": 114}, "ground_state": {"method": "r²SCAN", "program": "dft", "energy_above_hull_meV_per_atom": 227, "magnetic_order": "ferromagnetic"}, "notes_on_the_results": {"notes": ["With 2% less and more volume (steps of 0.02 in ln V), and the shape and atoms relaxed, in the same magnetic order, the pressure changes by +2.35 and −2.20 GPa, which is a bulk modulus of 114 GPa. Each 1% of volume changes a by 0.36% and c by 0.29%.", "The integral of the spin density's size, which is 1.21 μB per atom, changes by −2.35% when squeezed and by +2.25% when stretched, so d ln m/d ln V is 1.15. The net moment changes by −0.076 and +0.062 μB per formula unit."]}, "run_times": {"this_property": ["r²SCAN relaxation in a fixed cell, 7 runs (10 atoms, 504 k-points, spin-polarised): from 9 s (1 step) to 38 s (3 steps) on 16 vCPUs, summing to 3.0 min."]}}